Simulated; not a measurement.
{"formula": "V4NiRh4", "space_group": "I4/mmm", "property": "Bader charges", "method": {"name": "r²SCAN, with Bader's analysis of the density", "program": "our DFT code", "known_error": "In our tests on over 100 crystals, our DFT code's and VASP's mean charges of an element differed by 0.01 e in the median, and by about 0.3 e at most, in perchlorates, where our DFT code's match a calculation with all the electrons."}, "notes": ["A Bader charge is not an oxidation state: in a salt it's usually smaller, and in an alloy it also counts how the atoms share the space.", "Our own script averages the atoms' charges, and gives any maximum of the density on a bond between two like atoms of a non-metal or metalloid to those atoms.", "Electrons between the atoms, as in an electride, count as an atom's unless the density has a maximum there.", "The remaining notes are on the crystal's structure and ground state.", "r²SCAN can give a metal moments that are too large, or that the real one lacks, and can choose the wrong order."], "caution": "The crystal's structure or ground state is in some doubt; see the notes after the results.", "values": {"mean_charges_e": {"V": 0.86, "Ni": -0.19, "Rh": -0.81}, "mean_basin_volumes_Å3": {"V": 10.7, "Ni": 11.2, "Rh": 16.1}}, "structure": {"cell": {"a": 8.128, "c": 3.588}, "sites": [["V", "8i", 0.3227, 0, 0], ["Ni", "2a", 0, 0, 0], ["Rh", "8h", 0.3362, 0.3362, 0]], "relaxed_in": "r²SCAN", "starting_structure": "a calculated one from the Alexandria database"}, "ground_state": {"method": "r²SCAN", "program": "our DFT code", "energy_above_hull_meV_per_atom": 84, "magnetic_order": "antiferromagnetic"}, "notes_on_the_results": {"notes": ["The remaining notes are on the crystal's structure and ground state.", "In its magnetic order, a distortion strains the crystal by up to 0.3% and shifts atoms by up to 0.01 Å, which is averaged out in the structure that is given."]}, "run_times": {"this_property": ["Our DFT code, r²SCAN single point with Bader charges (18 atoms, 640 k-points, spin-polarised): 4.2 min on 16 vCPUs (AMD EPYC)."]}}